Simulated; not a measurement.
{"formula": "Y2Te5O13", "space_group": "P-1", "property": "lattice thermal conductivity", "of": {"temperature_K": 300}, "method": {"name": "the phonons' Boltzmann equation with three-phonon, four-phonon and isotope scattering, and wave-like tunnelling between branches, on forces from r²SCAN+rVV10", "program": "The DFT code, phono3py 4.13 and FourPhonon 1.3, with our own scripts for the force constants", "known_error": "Our test against measurement left out runs that failed such a check."}, "notes": ["The crystal is taken as perfectly ordered, and any mixing of its elements on one kind of site, as in a solid solution, would usually lower the conductivity, and greatly if their masses differ widely.", "An element's sites are numbered in the order in which the structure lists them.", "Wavevectors q are in the reciprocal axes of the conventional cell.", "The values leave out spin–orbit coupling.", "The remaining notes are on the crystal's structure and ground state.", "The gap in r²SCAN+rVV10 is typically 20 to 30% too narrow, by our tests."], "caution": "Some of these results are doubtful; see the notes after them.", "values": {"conductivity_W_per_m_K": null}, "structure": {"cell": {"a": 6.939, "b": 8.597, "c": 10.488, "alpha": 88.82, "beta": 86.72, "gamma": 74.97}, "sites": [["Y", "2i", 0.0028, 0.2632, 0.2627], ["Y", "2i", 0.4474, 0.4724, 0.3206], ["Te", "2i", 0.1233, 0.3472, 0.6072], ["Te", "2i", 0.1555, 0.8047, 0.1353], ["Te", "2i", 0.2743, 0.3941, 0.9818], ["Te", "2i", 0.2915, 0.8812, 0.4712], ["Te", "2i", 0.4333, 0.9041, 0.8035], ["O", "2i", 0.0464, 0.3495, 0.0628], ["O", "2i", 0.059, 0.0164, 0.1902], ["O", "2i", 0.0622, 0.2691, 0.7804], ["O", "2i", 0.0609, 0.8202, 0.5325], ["O", "2i", 0.1226, 0.4908, 0.3942], ["O", "2i", 0.2351, 0.4953, 0.6843], ["O", "2i", 0.3124, 0.7345, 0.7909], ["O", "2i", 0.3298, 0.7427, 0.2686], ["O", "2i", 0.3327, 0.222, 0.2778], ["O", "2i", 0.3351, 0.5136, 0.1148], ["O", "2i", 0.3417, 0.9836, 0.6249], ["O", "2i", 0.46, 0.1928, 0.0179], ["O", "2i", 0.4651, 0.674, 0.4966]], "relaxed_in": "r²SCAN+rVV10", "starting_structure": "a calculated one from the Materials Project"}, "ground_state": {"method": "r²SCAN+rVV10", "program": "dft", "energy_above_hull_meV_per_atom": 5, "magnetic_order": "none"}, "notes_on_the_results": {"notes": ["The conductivity isn't settled, since much of the heat would pass by tunnelling between modes, which this method overestimates in a crystal of weakly bound layers, chains or molecules.", "The solution itself came to 1.77 W/(m K), as a mean over directions. That and the figures below may be far off, and count as no values. The force constants were fitted to the forces in 142 randomly displaced supercells, with Born charges found by perturbation theory with r²SCAN.", "By direction, the solution came to 2.21 W/(m K) along a, 1.53 along b and 1.54 along c, and its principal values are 1.46, 1.55 and 2.31. The lowest lies 29° from c. The lowest isn't settled, since much of it is tunnelling between modes, which this method overestimates across weakly bound layers or chains.", "The heat capacity is 2.16 MJ/(m³ K). In displacements as large as classical thermal motion's, the cubic forces are 15% of the harmonic ones. The strongest bonds set that figure, which says little of a loosely held atom. Over all the modes, most of which carry little heat, the phonons' widths are on average 2.6% of their frequencies. Four-phonon collisions make 9% of the scattering of those that carry the heat.", "Half of the heat is carried by phonons below 34 cm⁻¹, and nine tenths below 122, in a spectrum that reaches 841 and whose widest gap runs from 480 to 539. Half is carried by free paths of over 40 nm, in modes that hold 0.34% of the heat capacity. Half is carried by phonons that are faster than 2.2 km/s, and half by those that live longer than 15 ps. These medians follow whichever modes still carry the heat, so more scattering can raise them.", "By frequency, in steps of 25 cm⁻¹ from zero, the shares of the heat are 29, 48, 8, 3, 2, 1, 1, 1, 1 and 1%, with 5% above 250. By branch, counted from the lowest at each wavevector, the first 6 carry 25, 28, 25, 2, 1 and 2%, and the other 114 together 18%.", "These are the 8 modes with the largest shares of the heat on this mesh of 175 wavevectors, each with its number of equivalent wavevectors, its frequency, speed and lifetime, and their joint share: branch 3 at q = (1/7, 0, 0), ×2, 34 cm⁻¹, 4.3 km/s, 27 ps, 5.0%; branch 3 at q = (0, 0, 1/5), ×2, 24 cm⁻¹, 3.6 km/s, 30 ps, 3.4%; branch 2 at q = (1/7, 0, 0), ×2, 17 cm⁻¹, 2.5 km/s, 49 ps, 3.1%; branch 2 at q = (0, 0, 1/5), ×2, 16 cm⁻¹, 2.4 km/s, 59 ps, 2.9%; branch 1 at q = (1/7, 0, 0), ×2, 17 cm⁻¹, 2.4 km/s, 49 ps, 2.9%; branch 1 at q = (0, 1/5, 0), ×2, 16 cm⁻¹, 2.0 km/s, 53 ps, 2.5%; branch 1 at q = (0, 0, 1/5), ×2, 12 cm⁻¹, 2.0 km/s, 70 ps, 2.5%; branch 3 at q = (1/7, 1/5, 0), ×2, 38 cm⁻¹, 4.0 km/s, 15 ps, 2.5%. The modes nearest Γ also stand for the longer waves that the mesh misses, so their shares, and those of the lowest frequencies, depend on the mesh.", "It would be 9% higher without four-phonon scattering, the same with one isotope of each element, and the same by relaxation times, which treat every collision as resisting the flow. Tunnelling between modes gives 21% of it, or 0.37 W/(m K), which is left out of the shares of the heat above. Our own correction for the longest sound waves, which phono3py's mesh samples poorly, gives 16% of the conductivity. In grains of 100 nm, whose walls scatter every phonon, it is 1.32 W/(m K), or 75% as much. That includes 0.37 W/(m K) of tunnelling, which was calculated again with the walls' scattering added to the modes' widths. Of the heat in those grains, tunnelling aside, half is carried below 39 cm⁻¹ and nine tenths below 182, and the lowest three branches carry 68%. Tunnelling isn't calculated again for the mean values without four-phonon scattering and with one isotope of each element, but is held at 0.37 W/(m K).", "By the fitted force constants, the lowest optical mode at Γ is 54 cm⁻¹, moving the atoms mostly along b, with 64% of its kinetic energy on Te (21% on Te5 and 16% on Te2), 18% on O and 17% on Y (14% on Y1); and the lowest mode of the waves that double the cell, at q = (0, 0, 1/2), is 27 cm⁻¹, with 62% of its kinetic energy on Te (17% on Te4 and 16% on Te1), 20% on O and 18% on Y. Under 40 cm⁻¹ the fit can be off by tens of cm⁻¹, and can hide a weak instability. A mode can be low because its atoms are heavy, so these shares needn't show which atom is held most loosely.", "A separate calculation of its harmonic spectrum, by frozen waves, found no imaginary mode at its own wavevectors."]}, "run_times": {"this_property": ["Drawing of randomly displaced supercells: 10 s on 4 vCPUs (AMD EPYC).", "r²SCAN+rVV10 single point, 146 runs: from 9 s (160 atoms, 1 k-point) to 98 s (200 atoms, 4 k-points) on 16 vCPUs, summing to 69 min.", "r²SCAN DFPT permittivity and Born charges with their ground state (40 atoms, 18 k-points, further k-points of its own for the field's response): 38 s on 16 vCPUs (AMD EPYC).", "phono3py and FourPhonon, phonon Boltzmann transport with three-phonon scattering and randomly sampled four-phonon processes, after a fit of force constants to given forces (40 atoms, 175 three-phonon q-points): 60 min on 16 vCPUs (AMD EPYC).", "Together these used 34 vCPU-hours."]}}